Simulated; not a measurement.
{"material": "amorphous Zr₀.₆Ge₀.₄O₂ on 3C-SiC", "family": "amorphous insulators on silicon, germanium and other cubic channels", "design": {"channel": "3C-SiC", "host": "Zr", "guest": "Ge", "share": 0.4, "nitrogen": 0}, "what": "one periodic stack of amorphous Zr₀.₆Ge₀.₄O₂ and 3C-SiC(001), with two interfaces", "formula": "Zr17C60Ge11O76Si70", "method": "A stack is periodic, with two abrupt interfaces on 3C-SiC(001), and has no native oxide, interlayer, hydrogen or fixed charge. Both of the channel's faces end in Si. The insulator has just enough extra anions to take the electrons of the faces' cut bonds. The insulator was melted and quenched between the faces by the learned potential PET-MAD, with every mass set to 25 u, under restraints that keep the channel whole, its back bonds free of anions, the anions apart and the film unpolarised. Then r²SCAN relaxed it for up to about eight steps at one k-point, with the channel's inner planes held, and lined up the two sides by the potentials at their atoms. The insulator's edges are medians over 6 cells of the glass alone, which PET-MAD quenched and r²SCAN relaxed. They are from PBE0 with 1/ε∞ of exact exchange, in one snapshot of PET-MAD's zero-point and 300 K vibrations. The channel's edges are HSE06's at r²SCAN's lattice, with the valence edge raised as spin–orbit coupling raises r²SCAN's. The code is our DFT code, but for the channel's lattice and spin–orbit shift and the glass's ε∞, which are VASP's.", "check_against_measurements": {"summary": "This method failed its check, against internal photoemission from one group on 12 channels and photoemission from seven groups on silicon. Between channels, a change in the insulator's conduction edge over the channel's valence edge was 0.68 eV off (root mean square), where 0.5 was allowed and predicting no change gives 0.70. A change of insulator was 0.69 eV off for electrons, against 0.64, and 0.87 for holes, against 0.92. Without silica, both were about twice as far off as predicting no change. Against internal photoemission, the conduction edges of insulators other than silica lay 0.5 eV too low on silicon, on average, and 0.5 eV too high on germanium. Barriers for holes were 0.7 eV too high on average, and Al₂O₃'s and HfO₂'s on silicon 0.9 to 2.3 eV too high. Nine of the alloy channels weren't compared, SiGe among them. The channel's gap, which the barrier for electrons subtracts, is unchecked, as are the density, the permittivity and the bonds.", "properties": {}}, "caveats": ["The potential feels no long-range field, and it sets where the ions near the interface end up, and so the interface's dipole. Melting eight pairs again in r²SCAN moved their mean barriers by up to 0.7 eV, and the standard errors leave that out.", "A stack has a gap if r²SCAN gives it over 0.3 eV at its one k-point. The others are averaged in, and the mean is unsound if they are the majority.", "By our own rule, a cell is partly crystallised if its cations' strongest Bragg peak is over half a perfect crystal's. Glassy ones have 0.15 to 0.4 of it, and some lie between.", "The hybrid's gaps of these glasses can miss those of real films by about 2 eV either way. Silica's is 9.9 eV against a measured 8.9 (Afanas'ev and Stesmans, 2000)."], "this_stack": {"electron_barrier_ev": 1.573, "hole_barrier_ev": 2.327, "r2scan_gap_at_one_k_point_ev": 2.673}, "mean_of_all_stacks": {"electron_barrier_ev": 1.628, "hole_barrier_ev": 2.273, "percent_with_a_gap": 100.0}, "partly_crystallised": false, "strongest_bragg_peak_of_the_cations": 0.275, "mean_atom_of_the_channel_faces": {"bonds_to_insulator_anions": 2.05, "bonds_to_insulator_cations": 0.0, "bonds_along_the_face": 0.0, "share_with_under_four_bonds": 0.0}, "largest_force_left_ev_angstrom": 0.359, "quench_ps": 14.1, "structure_from_learned_potential": {"lattice_angstrom": [[8.708, 4.354, 0.0], [-4.354, 8.708, 0.0], [0.0, 0.0, 30.916]], "sites_fractional": [["Si", 0.0146, 0.0001, 0.4211], ["Si", 0.2898, 0.0953, 0.4163], ["Si", 0.2094, 0.4028, 0.4189], ["Si", 0.4956, 0.4988, 0.4205], ["Si", 0.3756, 0.7903, 0.4156], ["Si", 0.6599, 0.9013, 0.4303], ["Si", 0.5678, 0.1979, 0.4268], ["Si", 0.928, 0.3062, 0.424], ["Si", 0.7931, 0.6185, 0.4369], ["Si", 0.0977, 0.6971, 0.4187], ["C", 0.2512, 0.2504, 0.3845], ["C", 0.3424, 0.9466, 0.3832], ["C", 0.445, 0.6451, 0.3849], ["C", 0.5465, 0.3453, 0.3884], ["C", 0.6438, 0.0538, 0.3927], ["C", 0.7424, 0.7575, 0.3945], ["C", 0.8499, 0.4528, 0.3925], ["C", 0.954, 0.1504, 0.3876], ["C", 0.05, 0.8496, 0.3853], ["C", 0.152, 0.5489, 0.3848], ["Si", 0.0989, 0.2003, 0.3508], ["Si", 0.1945, 0.8982, 0.3495], ["Si", 0.2978, 0.5979, 0.35], ["Si", 0.401, 0.2994, 0.3509], ["Si", 0.4986, 0.9999, 0.352], ["Si", 0.6009, 0.7004, 0.3537], ["Si", 0.7038, 0.3993, 0.3551], ["Si", 0.7989, 0.101, 0.3545], ["Si", 0.8936, 0.8012, 0.3543], ["Si", 0.9952, 0.5, 0.3533], ["C", 0.15, 0.05, 0.3169], ["C", 0.45, 0.15, 0.3169], ["C", 0.35, 0.45, 0.3169], ["C", 0.65, 0.55, 0.3169], ["C", 0.55, 0.85, 0.3169], ["C", 0.85, 0.95, 0.3169], ["C", 0.75, 0.25, 0.3169], ["C", 0.05, 0.35, 0.3169], ["C", 0.95, 0.65, 0.3169], ["C", 0.25, 0.75, 0.3169], ["Si", 0.0, 0.0, 0.2817], ["Si", 0.3, 0.1, 0.2817], ["Si", 0.2, 0.4, 0.2817], ["Si", 0.5, 0.5, 0.2817], ["Si", 0.4, 0.8, 0.2817], ["Si", 0.7, 0.9, 0.2817], ["Si", 0.6, 0.2, 0.2817], ["Si", 0.9, 0.3, 0.2817], ["Si", 0.8, 0.6, 0.2817], ["Si", 0.1, 0.7, 0.2817], ["C", 0.25, 0.25, 0.2465], ["C", 0.35, 0.95, 0.2465], ["C", 0.45, 0.65, 0.2465], ["C", 0.55, 0.35, 0.2465], ["C", 0.65, 0.05, 0.2465], ["C", 0.75, 0.75, 0.2465], ["C", 0.85, 0.45, 0.2465], ["C", 0.95, 0.15, 0.2465], ["C", 0.05, 0.85, 0.2465], ["C", 0.15, 0.55, 0.2465], ["Si", 0.1, 0.2, 0.2113], ["Si", 0.2, 0.9, 0.2113], ["Si", 0.3, 0.6, 0.2113], ["Si", 0.4, 0.3, 0.2113], ["Si", 0.5, 1.0, 0.2113], ["Si", 0.6, 0.7, 0.2113], ["Si", 0.7, 0.4, 0.2113], ["Si", 0.8, 0.1, 0.2113], ["Si", 0.9, 0.8, 0.2113], ["Si", 1.0, 0.5, 0.2113], ["C", 0.15, 0.05, 0.176], ["C", 0.45, 0.15, 0.176], ["C", 0.35, 0.45, 0.176], ["C", 0.65, 0.55, 0.176], ["C", 0.55, 0.85, 0.176], ["C", 0.85, 0.95, 0.176], ["C", 0.75, 0.25, 0.176], ["C", 0.05, 0.35, 0.176], ["C", 0.95, 0.65, 0.176], ["C", 0.25, 0.75, 0.176], ["Si", 0.0, 0.0, 0.1408], ["Si", 0.3, 0.1, 0.1408], ["Si", 0.2, 0.4, 0.1408], ["Si", 0.5, 0.5, 0.1408], ["Si", 0.4, 0.8, 0.1408], ["Si", 0.7, 0.9, 0.1408], ["Si", 0.6, 0.2, 0.1408], ["Si", 0.9, 0.3, 0.1408], ["Si", 0.8, 0.6, 0.1408], ["Si", 0.1, 0.7, 0.1408], ["C", 0.25, 0.25, 0.1056], ["C", 0.35, 0.95, 0.1056], ["C", 0.45, 0.65, 0.1056], ["C", 0.55, 0.35, 0.1056], ["C", 0.65, 0.05, 0.1056], ["C", 0.75, 0.75, 0.1056], ["C", 0.85, 0.45, 0.1056], ["C", 0.95, 0.15, 0.1056], ["C", 0.05, 0.85, 0.1056], ["C", 0.15, 0.55, 0.1056], ["Si", 0.1041, 0.2043, 0.0684], ["Si", 0.2017, 0.9042, 0.0701], ["Si", 0.299, 0.5997, 0.071], ["Si", 0.3965, 0.2972, 0.0688], ["Si", 0.5004, 0.9978, 0.0703], ["Si", 0.6017, 0.6982, 0.0709], ["Si", 0.7005, 0.3997, 0.0707], ["Si", 0.8002, 0.1014, 0.0706], ["Si", 0.8984, 0.8035, 0.0709], ["Si", 0.9986, 0.504, 0.0706], ["C", 0.158, 0.0556, 0.0311], ["C", 0.4498, 0.1444, 0.0333], ["C", 0.3453, 0.4501, 0.0337], ["C", 0.6511, 0.5488, 0.0355], ["C", 0.5532, 0.8463, 0.0357], ["C", 0.8507, 0.9535, 0.0351], ["C", 0.7515, 0.251, 0.0353], ["C", 0.0502, 0.3585, 0.0341], ["C", 0.9473, 0.6562, 0.0358], ["C", 0.2502, 0.7514, 0.0371], ["Si", 0.9993, 0.0092, 0.0006], ["Si", 0.321, 0.0718, 0.9925], ["Si", 0.1861, 0.4359, 0.9978], ["Si", 0.502, 0.4941, 0.0016], ["Si", 0.4052, 0.7822, 0.0028], ["Si", 0.7012, 0.9001, 0.0008], ["Si", 0.6023, 0.198, 0.0014], ["Si", 0.9, 0.3053, 0.0006], ["Si", 0.8, 0.6023, 0.0008], ["Si", 0.0949, 0.7204, 0.0029], ["O", 0.7695, 0.6913, 0.4888], ["Zr", 0.8792, 0.7694, 0.6204], ["Zr", 0.372, 0.4917, 0.738], ["O", 0.491, 0.4741, 0.5259], ["Zr", 0.1467, 0.3952, 0.8208], ["O", 0.5028, 0.8397, 0.4455], ["O", 0.6397, 0.2765, 0.6483], ["O", 0.2608, 0.907, 0.7032], ["O", 0.0044, 0.8429, 0.5588], ["O", 0.435, 0.3865, 0.895], ["O", 0.0358, 0.6564, 0.6742], ["O", 0.2592, 0.5524, 0.842], ["O", 0.6331, 0.5394, 0.4471], ["O", 0.6129, 0.229, 0.7529], ["O", 0.8371, 0.1304, 0.7032], ["Zr", 0.4701, 0.9197, 0.7128], ["O", 0.6643, 0.4943, 0.8176], ["Zr", 0.6392, 0.6126, 0.5431], ["O", 0.0752, 0.3554, 0.4466], ["O", 0.5184, 0.032, 0.6661], ["O", 0.4534, 0.6395, 0.9769], ["Ge", 0.2161, 0.2405, 0.5701], ["O", 0.9198, 0.9397, 0.4583], ["Zr", 0.1899, 0.1112, 0.7353], ["O", 0.1314, 0.2111, 0.6762], ["O", 0.7253, 0.7684, 0.8171], ["O", 0.7495, 0.7511, 0.9762], ["O", 0.8186, 0.3986, 0.5362], ["O", 0.6208, 0.2324, 0.5562], ["Ge", 0.5821, 0.6274, 0.6582], ["O", 0.0335, 0.9874, 0.7421], ["O", 0.8501, 0.4537, 0.9765], ["O", 0.3918, 0.3594, 0.7947], ["O", 0.1026, 0.3736, 0.5593], ["O", 0.2589, 0.9329, 0.5192], ["O", 0.047, 0.862, 0.9761], ["Ge", 0.9363, 0.4083, 0.5805], ["O", 0.2544, 0.8064, 0.6018], ["O", 0.4997, 0.9997, 0.5726], ["O", 0.3283, 0.2874, 0.6126], ["O", 0.1422, 0.5853, 0.976], ["Zr", 0.7115, 0.3107, 0.7047], ["Ge", 0.6978, 0.7527, 0.8732], ["O", 0.3513, 0.4474, 0.4454], ["Zr", 0.8384, 0.9634, 0.7532], ["O", 0.0353, 0.9005, 0.646], ["Ge", 0.4882, 0.303, 0.5241], ["Zr", 0.2162, 0.7568, 0.6612], ["O", 0.4737, 0.6279, 0.776], ["O", 0.359, 0.9156, 0.975], ["O", 0.7882, 0.2978, 0.875], ["O", 0.7954, 0.9919, 0.6246], ["Zr", 0.7235, 0.106, 0.8604], ["O", 0.736, 0.7186, 0.6652], ["Zr", 0.6837, 0.6513, 0.7677], ["Ge", 0.4766, 0.1981, 0.7881], ["O", 0.2407, 0.7456, 0.4441], ["Zr", 0.9596, 0.0973, 0.6481], ["O", 0.9545, 0.4728, 0.8213], ["Ge", 0.8063, 0.4641, 0.8535], ["Ge", 0.2686, 0.3318, 0.664], ["O", 0.1564, 0.0542, 0.4443], ["Zr", 0.4548, 0.5302, 0.8481], ["O", 0.6688, 0.9611, 0.4811], ["O", 0.9671, 0.6461, 0.4461], ["O", 0.3423, 0.142, 0.9447], ["O", 0.3854, 0.0607, 0.7627], ["O", 0.9478, 0.1562, 0.9758], ["O", 0.1916, 0.3483, 0.9545], ["O", 0.4234, 0.1282, 0.4463], ["O", 0.9147, 0.2792, 0.6192], ["O", 0.1309, 0.2445, 0.7762], ["Zr", 0.9911, 0.5896, 0.7321], ["O", 0.3568, 0.2886, 0.7114], ["O", 0.4936, 0.7383, 0.5288], ["O", 0.2739, 0.5117, 0.6726], ["O", 0.9127, 0.5754, 0.5965], ["O", 0.7289, 0.9215, 0.8908], ["O", 0.5797, 0.5704, 0.606], ["O", 0.5524, 0.3466, 0.9777], ["O", 0.819, 0.0627, 0.8075], ["Zr", 0.6218, 0.0993, 0.6139], ["O", 0.8439, 0.2376, 0.4628], ["O", 0.4403, 0.7321, 0.6773], ["O", 0.6036, 0.2542, 0.4781], ["O", 0.5721, 0.5063, 0.7027], ["O", 0.529, 0.6945, 0.8783], ["O", 0.7459, 0.7863, 0.5682], ["O", 0.189, 0.2651, 0.8692], ["O", 0.6454, 0.8579, 0.7409], ["O", 0.6523, 0.0502, 0.9763], ["Ge", 0.1671, 0.9143, 0.5661], ["O", 0.8009, 0.6078, 0.8892], ["O", 0.8234, 0.4758, 0.7316], ["Zr", 0.4637, 0.9255, 0.5161], ["Zr", 0.8445, 0.8842, 0.5164], ["O", 0.1747, 0.5285, 0.7568], ["O", 0.331, 0.217, 0.5267], ["O", 0.8881, 0.7472, 0.7532], ["Ge", 0.2981, 0.2868, 0.9132], ["Ge", 0.7702, 0.2324, 0.5152], ["O", 0.1322, 0.0876, 0.5864], ["O", 0.84, 0.086, 0.5379], ["O", 0.5387, 0.1389, 0.8372]]}, "structure_after_r2scan": {"lattice_angstrom": [[8.708, 4.354, 0.0], [-4.354, 8.708, 0.0], [0.0, 0.0, 30.916]], "sites_fractional": [["Si", 0.02, 0.0004, 0.4211], ["Si", 0.293, 0.0952, 0.4154], ["Si", 0.2099, 0.4022, 0.4186], ["Si", 0.4947, 0.4981, 0.42], ["Si", 0.3771, 0.7908, 0.4154], ["Si", 0.6624, 0.9009, 0.4275], ["Si", 0.5693, 0.1979, 0.4264], ["Si", 0.9293, 0.3051, 0.4245], ["Si", 0.795, 0.6167, 0.4354], ["Si", 0.0997, 0.6975, 0.4185], ["C", 0.2528, 0.2504, 0.3844], ["C", 0.3438, 0.9461, 0.3828], ["C", 0.4456, 0.6454, 0.3849], ["C", 0.5465, 0.345, 0.3882], ["C", 0.6448, 0.0552, 0.3917], ["C", 0.7439, 0.7575, 0.3938], ["C", 0.8499, 0.4515, 0.3931], ["C", 0.954, 0.1498, 0.3883], ["C", 0.051, 0.8498, 0.3853], ["C", 0.1526, 0.5488, 0.385], ["Si", 0.0996, 0.2001, 0.351], ["Si", 0.1955, 0.8984, 0.3493], ["Si", 0.2983, 0.5981, 0.35], ["Si", 0.4015, 0.2996, 0.3507], ["Si", 0.499, 0.0003, 0.3515], ["Si", 0.601, 0.7002, 0.3534], ["Si", 0.7036, 0.3986, 0.355], ["Si", 0.7997, 0.1012, 0.3542], ["Si", 0.895, 0.8014, 0.354], ["Si", 0.9961, 0.4997, 0.3534], ["C", 0.15, 0.05, 0.3169], ["C", 0.45, 0.15, 0.3169], ["C", 0.35, 0.45, 0.3169], ["C", 0.65, 0.55, 0.3169], ["C", 0.55, 0.85, 0.3169], ["C", 0.85, 0.95, 0.3169], ["C", 0.75, 0.25, 0.3169], ["C", 0.05, 0.35, 0.3169], ["C", 0.95, 0.65, 0.3169], ["C", 0.25, 0.75, 0.3169], ["Si", 0.0, 0.0, 0.2817], ["Si", 0.3, 0.1, 0.2817], ["Si", 0.2, 0.4, 0.2817], ["Si", 0.5, 0.5, 0.2817], ["Si", 0.4, 0.8, 0.2817], ["Si", 0.7, 0.9, 0.2817], ["Si", 0.6, 0.2, 0.2817], ["Si", 0.9, 0.3, 0.2817], ["Si", 0.8, 0.6, 0.2817], ["Si", 0.1, 0.7, 0.2817], ["C", 0.25, 0.25, 0.2465], ["C", 0.35, 0.95, 0.2465], ["C", 0.45, 0.65, 0.2465], ["C", 0.55, 0.35, 0.2465], ["C", 0.65, 0.05, 0.2465], ["C", 0.75, 0.75, 0.2465], ["C", 0.85, 0.45, 0.2465], ["C", 0.95, 0.15, 0.2465], ["C", 0.05, 0.85, 0.2465], ["C", 0.15, 0.55, 0.2465], ["Si", 0.1, 0.2, 0.2113], ["Si", 0.2, 0.9, 0.2113], ["Si", 0.3, 0.6, 0.2113], ["Si", 0.4, 0.3, 0.2113], ["Si", 0.5, 1.0, 0.2113], ["Si", 0.6, 0.7, 0.2113], ["Si", 0.7, 0.4, 0.2113], ["Si", 0.8, 0.1, 0.2113], ["Si", 0.9, 0.8, 0.2113], ["Si", 1.0, 0.5, 0.2113], ["C", 0.15, 0.05, 0.176], ["C", 0.45, 0.15, 0.176], ["C", 0.35, 0.45, 0.176], ["C", 0.65, 0.55, 0.176], ["C", 0.55, 0.85, 0.176], ["C", 0.85, 0.95, 0.176], ["C", 0.75, 0.25, 0.176], ["C", 0.05, 0.35, 0.176], ["C", 0.95, 0.65, 0.176], ["C", 0.25, 0.75, 0.176], ["Si", 0.0, 0.0, 0.1408], ["Si", 0.3, 0.1, 0.1408], ["Si", 0.2, 0.4, 0.1408], ["Si", 0.5, 0.5, 0.1408], ["Si", 0.4, 0.8, 0.1408], ["Si", 0.7, 0.9, 0.1408], ["Si", 0.6, 0.2, 0.1408], ["Si", 0.9, 0.3, 0.1408], ["Si", 0.8, 0.6, 0.1408], ["Si", 0.1, 0.7, 0.1408], ["C", 0.25, 0.25, 0.1056], ["C", 0.35, 0.95, 0.1056], ["C", 0.45, 0.65, 0.1056], ["C", 0.55, 0.35, 0.1056], ["C", 0.65, 0.05, 0.1056], ["C", 0.75, 0.75, 0.1056], ["C", 0.85, 0.45, 0.1056], ["C", 0.95, 0.15, 0.1056], ["C", 0.05, 0.85, 0.1056], ["C", 0.15, 0.55, 0.1056], ["Si", 0.1046, 0.2036, 0.0682], ["Si", 0.2019, 0.9031, 0.0702], ["Si", 0.2988, 0.5992, 0.0712], ["Si", 0.397, 0.297, 0.0691], ["Si", 0.5008, 0.9969, 0.0705], ["Si", 0.6019, 0.6979, 0.071], ["Si", 0.7007, 0.3991, 0.0706], ["Si", 0.8004, 0.1008, 0.0705], ["Si", 0.8985, 0.8027, 0.0709], ["Si", 0.9996, 0.503, 0.0702], ["C", 0.1584, 0.0545, 0.0315], ["C", 0.4505, 0.1434, 0.0341], ["C", 0.3462, 0.4501, 0.0343], ["C", 0.6515, 0.5484, 0.0357], ["C", 0.5532, 0.8454, 0.0359], ["C", 0.8508, 0.9527, 0.0352], ["C", 0.7519, 0.2502, 0.0352], ["C", 0.053, 0.3571, 0.033], ["C", 0.9472, 0.6553, 0.0361], ["C", 0.2498, 0.7501, 0.0374], ["Si", 0.9999, 0.0078, 0.001], ["Si", 0.3222, 0.069, 0.9943], ["Si", 0.1913, 0.4361, 0.9972], ["Si", 0.5021, 0.4941, 0.0024], ["Si", 0.4049, 0.7808, 0.0033], ["Si", 0.7012, 0.8984, 0.0011], ["Si", 0.6021, 0.196, 0.0017], ["Si", 0.9004, 0.3044, 0.0007], ["Si", 0.8002, 0.6014, 0.0013], ["Si", 0.0946, 0.7192, 0.0032], ["O", 0.7708, 0.6854, 0.4886], ["Zr", 0.9024, 0.7597, 0.6158], ["Zr", 0.435, 0.4491, 0.7353], ["O", 0.4814, 0.4812, 0.5238], ["Zr", 0.2069, 0.3662, 0.8178], ["O", 0.5062, 0.8413, 0.4448], ["O", 0.654, 0.2638, 0.6463], ["O", 0.3105, 0.9007, 0.7002], ["O", 0.0182, 0.8334, 0.5554], ["O", 0.4736, 0.3615, 0.8938], ["O", 0.1111, 0.6276, 0.6843], ["O", 0.3127, 0.528, 0.8409], ["O", 0.6316, 0.5398, 0.447], ["O", 0.6398, 0.267, 0.7472], ["O", 0.8436, 0.106, 0.7046], ["Zr", 0.5253, 0.9087, 0.7044], ["O", 0.7219, 0.4773, 0.8143], ["Zr", 0.6244, 0.6262, 0.5387], ["O", 0.0764, 0.3557, 0.4465], ["O", 0.5723, 0.0027, 0.6543], ["O", 0.4527, 0.6384, 0.9773], ["Ge", 0.2504, 0.2151, 0.5737], ["O", 0.9371, 0.9426, 0.4615], ["Zr", 0.2457, 0.0924, 0.7315], ["O", 0.1695, 0.1985, 0.6741], ["O", 0.7582, 0.7563, 0.811], ["O", 0.7502, 0.7496, 0.9766], ["O", 0.9001, 0.3662, 0.5412], ["O", 0.6515, 0.2752, 0.5553], ["Ge", 0.6135, 0.6153, 0.6538], ["O", 0.0626, 0.9906, 0.7212], ["O", 0.8489, 0.4526, 0.9769], ["O", 0.4336, 0.3272, 0.7966], ["O", 0.1517, 0.362, 0.5816], ["O", 0.2694, 0.9418, 0.5189], ["O", 0.047, 0.861, 0.9767], ["Ge", 0.9744, 0.3891, 0.5927], ["O", 0.2776, 0.7893, 0.5978], ["O", 0.5413, 0.0256, 0.5629], ["O", 0.3814, 0.2388, 0.6127], ["O", 0.1402, 0.5844, 0.9764], ["Zr", 0.7623, 0.3004, 0.6965], ["Ge", 0.7523, 0.7368, 0.8675], ["O", 0.3515, 0.4464, 0.4449], ["Zr", 0.8837, 0.9347, 0.7506], ["O", 0.0677, 0.867, 0.6447], ["Ge", 0.5044, 0.3105, 0.5228], ["Zr", 0.2553, 0.7458, 0.6596], ["O", 0.5233, 0.5906, 0.7746], ["O", 0.3578, 0.9135, 0.9759], ["O", 0.8601, 0.2879, 0.8687], ["O", 0.8428, 0.984, 0.6236], ["Zr", 0.7977, 0.0909, 0.8562], ["O", 0.7645, 0.7102, 0.6615], ["Zr", 0.7275, 0.628, 0.7622], ["Ge", 0.5348, 0.1797, 0.7841], ["O", 0.2423, 0.7466, 0.4439], ["Zr", 0.9996, 0.065, 0.6574], ["O", 0.0154, 0.4617, 0.8112], ["Ge", 0.8709, 0.4532, 0.8466], ["Ge", 0.3167, 0.3052, 0.6609], ["O", 0.1614, 0.0558, 0.4439], ["Zr", 0.5073, 0.5043, 0.8472], ["O", 0.6835, 0.9575, 0.4777], ["O", 0.9675, 0.6491, 0.4457], ["O", 0.3481, 0.1383, 0.947], ["O", 0.4502, 0.0406, 0.7585], ["O", 0.9489, 0.1548, 0.9759], ["O", 0.2177, 0.3629, 0.9518], ["O", 0.427, 0.1212, 0.4465], ["O", 0.9256, 0.2705, 0.6335], ["O", 0.1841, 0.1944, 0.7798], ["Zr", 0.0468, 0.5601, 0.7397], ["O", 0.3936, 0.246, 0.7094], ["O", 0.4952, 0.765, 0.5288], ["O", 0.3447, 0.4785, 0.6707], ["O", 0.9532, 0.561, 0.605], ["O", 0.7872, 0.905, 0.8856], ["O", 0.5983, 0.5616, 0.6017], ["O", 0.5505, 0.3455, 0.9788], ["O", 0.893, 0.0386, 0.8041], ["Zr", 0.6741, 0.1013, 0.6059], ["O", 0.8482, 0.2381, 0.4648], ["O", 0.4755, 0.7206, 0.6734], ["O", 0.6055, 0.2498, 0.4773], ["O", 0.6211, 0.5003, 0.6988], ["O", 0.5907, 0.6644, 0.8776], ["O", 0.7605, 0.7748, 0.5677], ["O", 0.2203, 0.2539, 0.8705], ["O", 0.6942, 0.8413, 0.7358], ["O", 0.6523, 0.0482, 0.9766], ["Ge", 0.1824, 0.8984, 0.5649], ["O", 0.872, 0.6017, 0.8803], ["O", 0.8691, 0.4667, 0.7284], ["Zr", 0.471, 0.9533, 0.5098], ["Zr", 0.8494, 0.8761, 0.5148], ["O", 0.2382, 0.4812, 0.7548], ["O", 0.3517, 0.2127, 0.5264], ["O", 0.9444, 0.7296, 0.7541], ["Ge", 0.3262, 0.2832, 0.9147], ["Ge", 0.7985, 0.2348, 0.5188], ["O", 0.1515, 0.0693, 0.5883], ["O", 0.8248, 0.0751, 0.5431], ["O", 0.6181, 0.1207, 0.8299]]}, "definitions": "The barrier for holes is the channel's valence edge less the insulator's, and that for electrons is the insulator's conduction edge less the channel's. By our own rule, the glass's valence edge passes over one filled level for every 20 anions, which in oxides usually puts it 0.2 to 0.7 eV under the highest, and with nitrogen can put it further. Its conduction edge passes over up to as many empty levels that are spread over fewer than ten atoms.", "run_times": ["r²SCAN and HSE06 on the channel's crystal in our DFT code (8 atoms): 9 s on 16 vCPUs (AMD EPYC).", "melt, quench and vibrations of the glass with PET-MAD, 6 runs (105 atoms): 1,960 to 2,184 s each on 4 vCPUs (AMD EPYC).", "r²SCAN relaxation of the glass in our DFT code, 6 runs (105 atoms): 187 to 581 s each on 16 vCPUs (AMD EPYC, Intel Xeon).", "levels of the glass in our DFT code, once with HSE06 and twice with dielectric-dependent PBE0, 6 runs (105 atoms): 316 to 490 s each on 16 vCPUs (AMD EPYC).", "melt and quench of the insulator on the channel with PET-MAD, 10 runs (234 atoms): 622 to 1,656 s each on 16 vCPUs (AMD EPYC, Intel Xeon).", "r²SCAN relaxation of the stack in our DFT code, 10 runs (234 atoms): 103 to 192 s each on 16 vCPUs (AMD EPYC)."]}